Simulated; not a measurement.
{"formula": "Ba3Bi2(PO4)4", "space_group": "C2/c", "property": "point defect", "of": {"defect": "O vacancy", "site": ["O", "8f", 0.0651, 0.319, 0.4031]}, "method": {"name": "r²SCAN supercell at one k-point, searched from several starting structures in PBEsol, corrected for its size, and set against HSE06's band edges", "program": "VASP 6.6.1, with our DFT code for the band edges and the permittivity, and pydefect 0.10.1 for the correction", "known_error": "Seven anion vacancies' levels were 0.6 eV from measured ones on average; formation energies were 0.5 eV off for Schottky and Frenkel pairs, nearly all in halides, and a like calculation of neutral oxygen vacancies was 0.8 eV off."}, "notes": ["Only the nearest neighbours are listed, so longer bonds may be left out. In such a compound of Bi, HSE06's gap may be too wide as well as too narrow, and the levels' depths err with it. The edges' error also passes into the formation energies of charged states, and of those with a shallow or localised carrier.", "The remaining notes are on the crystal's structure and ground state.", "With spin–orbit coupling a gap in r²SCAN is usually too narrow, so it needn't be nearer the real one than the gap without."], "caution": "Some of these results are doubtful; see the notes after them.", "structure": {"cell": {"a": 20.474, "b": 8.804, "c": 8.739, "beta": 109.99}, "sites": [["Ba", "4e", 0, 0.0548, 0.25], ["Ba", "8f", 0.2166, 0.0622, 0.7744], ["Bi", "8f", 0.0812, 0.4418, 0.6843], ["P", "8f", 0.1112, 0.2127, 0.9876], ["P", "8f", 0.1447, 0.3061, 0.4508], ["O", "8f", 0.0651, 0.319, 0.4031], ["O", "8f", 0.0737, 0.0889, 0.0467], ["O", "8f", 0.0795, 0.3736, -0.0034], ["O", "8f", 0.0949, 0.1934, 0.7987], ["O", "8f", 0.1695, 0.4263, 0.3517], ["O", "8f", 0.1733, 0.358, 0.6347], ["O", "8f", 0.1708, 0.1485, 0.4386], ["O", "8f", 0.1896, 0.2079, 0.0731]], "relaxed_in": "r²SCAN", "starting_structure": "a measured one from the Crystallography Open Database"}, "values": {"host_band_gap_eV": 5.54, "stable_charges": [2, 0], "further_charges_may_be_stable": true, "transition_levels": [{"charges": "+2/0", "above_valence_band_eV": 3.08, "below_conduction_band_eV": 2.45}], "formation_energy_with_fermi_level_at_valence_band_top_eV": {"+2": -4.07, "+1": -0.38, "0": 2.1}, "formation_energy_with_fermi_level_in_mid_gap_eV": 1.47, "growth_for_these_energies": {"favours_the_defect": "most", "chemical_potentials_from_elements_at_0_K_eV": {"O": -2.66}, "in_equilibrium_with": ["elemental Bi", "solid BiPO₄ from the Materials Project", "solid Ba₂P₂O₇ from the Materials Project"]}, "opposite_growth": {"chemical_potentials_from_elements_at_0_K_eV": {"O": -1.1}, "in_equilibrium_with": ["O₂ gas at 1000 K and 1 bar"], "adds_to_formation_energy_eV": 1.56}}, "ground_state": {"method": "r²SCAN", "program": "our DFT code", "energy_above_hull_meV_per_atom": 0, "magnetic_order": "none"}, "notes_on_the_results": {"notes": ["Charges from +2 to −4 were calculated, in a supercell of 100 atoms whose images lie 11.1 Å apart. There, at one mean-value k-point, away from Γ, VASP relaxed 16 defect structures with PBEsol, and then, with r²SCAN, the best at each charge that the defect held. A relaxation stops, often at its first step in the second functional, once it is predicted to gain under 4 meV more in the first or 8 meV in the second, and that gain is counted. One that runs out of steps may have up to 50 meV left. The size correction (after Kumagai and Oba) uses a static permittivity of 9 to 26 by axis. Of three sites it is on the one that is lowest at a charge of +2, by 0.00 and 1.18 eV in PBEsol. Its other charges were started only there, and on another site its levels may differ. Of the eight sites that O has, only three were calculated.", "Aligned by the mean electrostatic potential, HSE06's valence-band top lies 0.80 eV below r²SCAN's, and its conduction-band bottom 0.26 eV above r²SCAN's, whose gap is 4.48 eV with the supercell's settings. These values leave out spin–orbit coupling, which narrows the ground state's gap by 0.78 eV. Unless it is said below, a deep level stays put while those edges move, so its depth changes by that edge's shift.", "The level (+2/0) takes more than one electron at once (negative U), and there the charge +1 lies 0.60 eV higher.", "At a charge of +2, one O atom nearby moves 1.2 Å towards the site, and then has 2 P at 1.62 to 1.66 Å, while one other O atom moves 1.1 Å towards the site. At a charge of 0, its nearest P (at first 1.54 Å away) moves about 0.2 Å inwards. At a charge of −2, its nearest P (at first 1.54 Å away) moves by under 0.05 Å on average. At a charge of −4, its nearest P (at first 1.54 Å away) moves about 0.1 Å inwards.", "The following capture's numbers are only for information, and aren't settled, since the energy of one of its two charges isn't. At a charge of −2 the defect can capture a hole from the valence-band top, which frees 4.22 eV. The atoms then move, by 5.7 amu^½ Å in mass-weighted distance, and give 1.12 eV to phonons, so the emission peaks at 3.10 eV. Of that relaxation, 0.31 eV is the correction for the cell's size, mostly for the ions' polarisation beyond it. The motion and its forces are only those within the cell. By the forces that set off that motion, the phonons' mean energy is 43 meV, and so the Huang–Rhys factor is 26. That makes the band 0.52 eV wide at half its height in the cold, and 0.63 eV at 300 K. The two states' parabolas cross 2.1 eV up, which is the classical barrier to capture without light. Any error in HSE06's gap passes into these energies. This capture is at the level (−1/−2), 4.22 eV above the valence-band top and 1.31 eV below the conduction-band bottom. That isn't among the levels above, since the state at a charge of −1 misses being stable by 0.08 eV where it comes nearest. In that state, with one unpaired electron and 62% of the atoms' spin on one Bi, its nearest P (at first 1.54 Å away) moves by under 0.05 Å on average.", "At a charge of −4 the defect has more electrons than its kind usually holds. The extra electrons may be trapped on the host's atoms beside it, and no run shows whether they would be lower if trapped far away.", "At a charge of −2, but for the move of the conduction-band bottom to HSE06's, electrons are bound hardly more deeply than in the perfect crystal, if at all, and may lie on the host. So that charge isn't counted. At a charge of −4, but for the move of the conduction-band bottom to HSE06's, electrons are bound hardly more deeply than in the perfect crystal, if at all, and may lie on the host. So that charge isn't counted. Whether a charge more negative than 0 is stable isn't known, since that turns on an energy that this method can't give.", "These numbers aren't settled, and are only for information. With the Fermi level at the valence-band top, the formation energy came out at 6.48 eV at a charge of −1, 10.71 eV at −2, 15.26 eV at −3 and 19.50 eV at −4. Counted from the valence-band top, the runs put the level (0/−2) at 4.30 eV and the level (−2/−4) at 4.39 eV.", "O₂ is taken as no richer than at 1000 K and 1 bar, and all else is at 0 K. With the Fermi level less than 2.03 eV above the valence-band top its energy is below zero, so it would form until it had pushed the Fermi level back.", "The remaining notes are on the crystal's structure and ground state.", "The ground state's band edges weren't searched for again with spin–orbit coupling, so its gap with that may be too wide.", "Without spin–orbit coupling, a wide gap in r²SCAN of an oxide of Bi is typically within about 10% of the measured edge of absorption."]}, "run_times": {"this_property": ["Our DFT code, r²SCAN single point (50 atoms, 16 k-points): 9 s on 16 vCPUs (AMD EPYC).", "Our DFT code, HSE06 single point with band energies (50 atoms, 9 k-points, bands at 2 k-points): 3.1 min on 16 vCPUs (AMD EPYC).", "Our DFT code, r²SCAN single point with band energies (50 atoms, 32 k-points, bands at 4 k-points): 10 s on 16 vCPUs (AMD EPYC).", "Our DFT code, r²SCAN DFPT Γ-point phonons, permittivity and Born charges with their ground state (50 atoms, 16 k-points, further k-points of its own for the field's response): 2.1 min on 16 vCPUs (AMD EPYC).", "pydefect, finite-size charge corrections, 22 runs: 2 to 5 s each on 4 vCPUs, summing to 50 s.", "Its runs, timed or not, include those on the perfect crystal, and any on an element, but not those behind its hull of competing phases."]}}